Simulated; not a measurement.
{"formula": "Ti3CTe3", "space_group": "P2_1/m", "property": "electric field gradients and quadrupole couplings", "method": {"name": "r²SCAN", "program": "dft", "known_error": "In our tests on 74 crystals, 83 quadrupole couplings of various elements lay typically 10% from the measured ones, and within 25% four times in five, though small ones can be far off."}, "notes": ["The gradients are for atoms at rest. Vzz is the tensor's principal value of largest size. A coupling is the size of eQVzz/h, for the isotope's tabulated quadrupole moment Q (Stone, IAEA, INDC(NDS)-0833, 2021). A site's number counts its element's sites in the structure's order.", "Spin–orbit coupling is left out, which can move the gradients at and beside Te. In our tests it moved some heavy elements' by next to nothing, and Bi's in Bi₂Se₃ by over half."], "caution": "Some of these results are doubtful; see the notes after them.", "structure": {"cell": {"a": 7.725, "b": 3.451, "c": 11.161, "beta": 92.56}, "sites": [["Ti", "2e", 0.0843, 0.25, 0.4099], ["Ti", "2e", 0.1115, 0.25, 0.7908], ["Ti", "2e", 0.716, 0.25, 0.3895], ["C", "2e", 0.1102, 0.25, 0.6041], ["Te", "2e", 0.1366, 0.25, 0.1489], ["Te", "2e", 0.6234, 0.25, 0.6165], ["Te", "2e", 0.6273, 0.25, 0.1454]], "relaxed_in": "r²SCAN", "starting_structure": "a guess, made by putting other elements into a known structure and scaling its cell"}, "values": {"sites": {"Ti1": {"Vzz_1e21_V_per_m2": -2.71, "asymmetry": 0.21, "Vzz_axis": "at 14° to its shortest bond (to C)", "isotope": "49Ti", "quadrupole_coupling_size_MHz": 16.2, "highest_NQR_line_MHz": 3.45}, "Ti2": {"Vzz_1e21_V_per_m2": -2.25, "asymmetry": 0.85, "Vzz_axis": "at 72° to its shortest bond (to C)", "isotope": "49Ti", "quadrupole_coupling_size_MHz": 13.4, "highest_NQR_line_MHz": 2.66}, "Ti3": {"Vzz_1e21_V_per_m2": -3.15, "asymmetry": 0.5, "Vzz_axis": "at 85° to its shortest bond (to C)", "isotope": "49Ti", "quadrupole_coupling_size_MHz": 18.8, "highest_NQR_line_MHz": 3.93}, "C": {"Vzz_1e21_V_per_m2": -0.8, "asymmetry": 0.24}, "Te1": {"Vzz_1e21_V_per_m2": -20.9, "asymmetry": 0.01}, "Te2": {"Vzz_1e21_V_per_m2": -14.4, "asymmetry": 0.48}, "Te3": {"Vzz_1e21_V_per_m2": 19.8, "asymmetry": 0.44}}}, "ground_state": {"method": "r²SCAN", "program": "dft", "energy_above_hull_meV_per_atom": 87, "magnetic_order": "none"}, "notes_on_the_results": {"notes": ["At C, Te1, Te2 and Te3, a coarser mesh of k-points may change the gradient by up to a quarter, or by 0.04 × 10²¹ V/m² where it is small.", "Where the asymmetry is near 1, Vzz's sign and axis say little.", "The remaining notes are on the crystal's structure and ground state.", "The crystal's relaxation moved far from the starting structure."]}, "run_times": {"this_property": ["r²SCAN single point with electric field gradients, 2 runs (14 atoms): 13 s (300 k-points) and 16 s (630 k-points) on 16 vCPUs (AMD EPYC)."]}}